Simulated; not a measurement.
{"formula": "K2SbO2(PO4)", "space_group": "Pnma", "property": "spin–orbit splittings at the band edges", "method": {"name": "r²SCAN with spin–orbit coupling", "program": "dft", "known_error": "In our tests on 11 semiconductors with no atom heavier than tellurium, r²SCAN's split-off energies were typically 5% under the measured ones (in Carrier and Wei, arXiv:cond-mat/0403409), while its gaps are usually too narrow, and its spin splittings have had only one test against measurement (Sakano et al., arXiv:1205.3005)."}, "notes": ["The bands, and so the gap, were made self-consistent with spin–orbit coupling, with no atom moved.", "The crystal has an inversion, which with time reversal keeps every level twofold, so no band's spins are split.", "The remaining notes are on the crystal's structure and ground state.", "The gap in r²SCAN is typically 20 to 30% too narrow, by our tests."], "structure": {"cell": {"a": 9.422, "b": 5.909, "c": 11.027}, "sites": [["K", "4c", 0.1165, 0.25, 0.3405], ["K", "4c", 0.1724, 0.25, 0.6936], ["Sb", "4a", 0, 0, 0], ["P", "4c", 0.3046, 0.25, 0.0104], ["O", "4c", 0.0009, 0.25, 0.1177], ["O", "4c", 0.3286, 0.25, 0.1454], ["O", "4c", 0.4339, 0.25, 0.9305], ["O", "4c", 0.4659, 0.25, 0.6176], ["O", "8d", 0.2114, 0.0351, 0.9727]], "relaxed_in": "r²SCAN", "starting_structure": "a measured one from the Crystallography Open Database"}, "values": {"r²SCAN_gap_without_the_coupling_eV": 3.52, "r²SCAN_gap_with_the_coupling_eV": 3.52, "valence_top_at": "Γ", "conduction_bottom_at": "Γ", "valence_spin_splitting_meV": 0, "valence_spin_splitting_coefficient_α_eV_Å": 0, "conduction_spin_splitting_meV": 0, "conduction_spin_splitting_coefficient_α_eV_Å": 0}, "ground_state": {"method": "r²SCAN", "program": "dft", "energy_above_hull_meV_per_atom": 0, "magnetic_order": "none"}, "notes_on_the_results": {"notes": ["Without the coupling, neither edge is a threefold level that lies clear of the other bands, so no split-off energy is given."]}, "run_times": {"this_property": ["r²SCAN+SOC single point with band energies (40 atoms, 16 k-points, with a search for the band edges over many further k-points): 33 s on 16 vCPUs (AMD EPYC)."]}}